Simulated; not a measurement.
{"fragment": "CoCp(CO)2", "formula": "CoC7H5O2", "covered_by": "CH3*, 8 in the cell, or 5.4 a nm²", "abbreviations": {"Cp": "cyclopentadienyl, C5H5"}, "face": "CoSi₂(111)", "about": "Part of a network of reactions for the thermal atomic layer deposition of CoSi2 on itself. The slab was cut from the crystal at rev-vdW-DF2's lattice (a = 5.349 Å), and is 10.7 Å thick, with its lowest 50% of atoms held and Si outermost. In rev-vdW-DF2 it had the lowest surface energy of 18 endings of 9 low-index faces that aren't polar, each in its smallest cell, at chemical potentials midway between those of the film's equilibria with its two neighbouring solids. In rev-vdW-DF2's tests of this slab with Cl, CO and an adatom, a finer k-mesh than the energies' moved an energy of adsorption by up to 0.02 eV (1.6%), a wider cell (where the site was the same) by 0.01 eV (1.2%), and more held layers by 0.09 eV (7.5%), where the percentages are of those energies' mean size.", "method": "Plane-wave PAW DFT in our DFT code. rev-vdW-DF2 made the structures and vibrations, from starts that learned potentials proposed, and r²SCAN+rVV10, optB88-vdW and RPBE are single points on those structures. optB88-vdW is close kin to rev-vdW-DF2, so their agreement shows little. RPBE has no dispersion, so it binds large fragments too weakly, to the slab and to each other. A star marks what is adsorbed. Energies are electronic, with no zero-point energy unless they say so. PET-MAD ran with D3 dispersion. The slab is Co48Si96, with its lowest 72 atoms held, in a cell of 1.49 nm² by 30 Å, with a dipole correction. Its k-mesh is 2×2 shifted for structures and 3×3 shifted for energies, which are extrapolated from a Gaussian smearing of 0.2 eV. Each energy had a search for lower electronic states. rev-vdW-DF2's also tested for a magnet, and the other methods have spin only where it found one. In a bond or a structure the slab's atoms are marked (s) and the layer's (l), and z is from the slab's highest atom under the layer alone. Atoms count as bonded within 1.22 times the sum of their covalent radii plus 0.1 Å, and hollows of different stacking aren't told apart. Wavenumbers are with the slab held still, so by the reduced mass the stretch of a bond to one of its atoms is too low, by up to about half where that atom is much the lighter. The layer is held still too, so the stretch of a heavy atom's bond to one of its light atoms can be several times too low. The layer's copies are spectators, and whatever the equation names is added to them. Every structure has that same count, which stay whole on the slab but are arranged anew, and its energy is taken against the layer alone, as its own search arranged it, which needn't be the lowest way. What is added can squeeze the spectators into the rest of a small cell, which can cost more than on a wide face at this coverage. Only a metal atom that is added, bare or in a complex, may bond to spectators, and not if one of its ligands is their like. Any other bond to one counts as another species, and so as another step. Whether such a layer would form, or last at a process's temperature, isn't tested here.", "the_layer_alone_in_rev-vdW-DF2": {"copies_by_their_bonds": {"C to 1 Si": 8}, "it_rebuilds_the_face": "It moves atoms of the slab by up to about 0.9 Å."}, "known_errors": ["Against 9 binding energies of H, O and small molecules on Ru, Rh and Ir, derived from measurements, the mean absolute error was 0.33 eV (29% of the mean size) in rev-vdW-DF2, 0.49 (43%) in r²SCAN+rVV10, 0.33 (29%) in optB88-vdW and 0.29 (25%) in RPBE. In rev-vdW-DF2, all of them were too strong. RPBE's error is mostly that of NH₃ and two alkanes, which it binds too weakly or not at all. In rev-vdW-DF2, 7 differences between them of over 0.2 eV (0.61 on average) were 25% off, and 100% had the right sign. So rev-vdW-DF2 missed our pass mark (0.2 eV and 25%, with differences under 50% off and 85% right in sign). Trends between faces are barely tested. No measured case had a halogen, a precursor or a large ligand, or was on Mo or a compound.", "In all 26 whole reactions that were checked against tabulated enthalpies (of metal halides, carbonyls and RuO₄), all four methods put the way from the gaseous precursor to the film too far uphill, by a mean 1.6 to 1.9 eV a molecule (47% to 57% of the mean size). Their spread doesn't show this error, and how it's shared among the steps is unknown.", "That check is of clean faces. Among spectators only two values were checked, water's binding among O on Ru and CO's barrier to burning among O on Rh (with 0.44 of a layer, against the measured 0.5), and the mean absolute error was 0.18 eV (20% of the mean size) in rev-vdW-DF2, 0.33 (37%) in r²SCAN+rVV10, 0.18 (21%) in optB88-vdW and 0.27 (30%) in RPBE. These are too few for a pass.", "A lower arrangement may exist. A fragment that is no step's reactant has seldom had such a start.", "Of 161 random states and tops on covered faces, a search twice as long from another seed found one lower by over 0.1 eV for 29 (18%), by 1.12 eV at most, and only a higher one for 25. It found one for 1 of the 2 that had none.", "In 14 random cases with no spin in the narrower cells, VASP's r²SCAN+rVV10 gave the saddles' heights over their two ends within 0.008 eV of this program's on average (1.0% of their mean size), and 0.04 eV at worst."], "search": "The learned potential PET-MAD relaxed 112 starts, and then 96 changes to the lowest. The starts brought the free molecule down onto the layer or into a hole in it, or took its poses from the clean face, so a lower form may lie behind a barrier. Another learned potential relaxed the lowest again. DFT relaxed 5 of the proposed structures.", "reaction": "CoCp(CO)2(g) → CoCp(CO)2*", "its_energy_eV": {"covered": {"rev-vdW-DF2": -1.2, "r²SCAN+rVV10": -1.25, "optB88-vdW": -1.33, "RPBE": 0.86, "range": "2.19 eV, 189% of their mean size (0.13 eV without RPBE)", "signs": "differ, but only by RPBE's"}, "clean": {"rev-vdW-DF2": -1.32, "r²SCAN+rVV10": -1.62, "optB88-vdW": -1.33, "RPBE": 0.05}}, "rise_from_the_clean_face_eV": {"rev-vdW-DF2": 0.12, "r²SCAN+rVV10": 0.38, "optB88-vdW": 0.0, "RPBE": 0.81, "range": "0.81 eV, 247% of their mean size (0.38 eV without RPBE)", "signs": "too near zero to tell"}, "entrance": "PET-MAD pressed the molecule through the layer onto the slab and lifted it off in several ways, and DFT relaxed only the highest point of the lowest one or two, with the height of its centre held and springs that keep its bonds from stretching far, which can raise it. A point whose layer then moved by over 0.8 Å is passed over, so the easiest way in may be lower. It lay 3.3 Å from the slab, and at -0.33 eV against the free molecule in rev-vdW-DF2. So no clear barrier over the gas was seen, but the potential may hide one further in. The layer moved by up to 0.6 Å in that relaxation, so a point further in may lie higher.", "in_rev-vdW-DF2": {"bonded": "Co to 1 Co and 1 Si; C to 1 Si; C to 1 Co and 1 Si; O to 1 Si", "bonded_on_the_clean_face": "Co to 1 Co and 1 Si; C to 1 Co", "bonds_to_the_slab_Å": {"Co1–Si(s)": [2.42], "Co1–Co(s)": [2.59], "C4–Si(s)": [1.96], "C12–Co(s)": [1.84], "C12–Si(s)": [2.15], "O13–Si(s)": [1.86]}, "own_bonds_Å": {"Co1–C2": 2.29, "C2–C4": 1.52, "Co1–C6": 2.21, "C4–C6": 1.5, "Co1–C8": 2.07, "C6–C8": 1.41, "Co1–C10": 2.13, "C2–C10": 1.39, "C8–C10": 1.45, "Co1–C12": 1.79, "C12–O13": 1.29, "Co1–C14": 1.75, "C14–O15": 1.16}, "bader_charge_e": -1.41, "bader_charges_e": {"Co1": 0.48, "C2": -0.11, "C4": -0.53, "C6": -0.08, "C8": -0.09, "C10": -0.09, "C12": 0.3, "O13": -1.28, "C14": 0.88, "O15": -1.13}, "work_function_eV": {"the_layer_alone": 4.21, "with_it": 3.98}, "to_the_nearest_spectators_Å": ["H5–H(l) 2.02", "H5–H(l) 2.12", "H7–H(l) 2.13"], "structure_Å": "Co1 0.00 0.00 2.11; C2 1.82 1.37 2.35; H3 2.79 1.26 1.86; C4 0.85 2.49 2.04; H5 1.24 3.48 2.35; C6 -0.30 2.04 2.91; H7 -1.26 2.54 2.93; C8 0.12 1.09 3.86; H9 -0.45 0.75 4.72; C10 1.46 0.69 3.50; H11 2.06 -0.05 4.03; C12 -1.58 0.44 1.39; O13 -2.81 0.52 1.77; C14 -0.21 -1.53 2.94; O15 -0.32 -2.45 3.63; Co(s) -0.82 0.63 -0.27; Si(s) 0.48 -1.28 0.11; Si(s) 0.49 2.60 0.11; Si(s) -3.16 0.65 -0.05; H(l) 0.32 5.28 2.30; H(l) 2.79 4.92 2.29; H(l) -3.12 3.35 2.28"}, "doubts": ["Some of these results are doubtful; see the notes after them."], "notes_on_the_results": {"doubts": ["CoCp(CO)2*, with the layer, moves an atom of the slab by about 0.92 Å, so it doesn't simply lie on the face as that was cut."]}, "run_times": ["a search for a fragment's layers with the learned potential PET-MAD (224 atoms): 6,232 s on 16 vCPUs (AMD EPYC).", "anneals by molecular dynamics, and relaxations with a learned potential, and not DFT (176 atoms): 115 s on one shared H100.", "relaxations with a learned potential, and not DFT, 2 runs (176 to 191 atoms): 1 to 3 s each on one shared H100.", "rev-vdW-DF2 relaxation of a slab in our DFT code, 10 runs (176 to 191 atoms): 101 to 950 s each on 16 vCPUs (AMD EPYC, Intel Xeon).", "rev-vdW-DF2 single point on a slab in our DFT code, with a search for lower electronic states, 6 runs (176 to 191 atoms): 54 to 1,434 s each on 16 vCPUs (AMD EPYC, Intel Xeon).", "a search for a fragment's poses with the learned potential PET-MAD (159 atoms): 2,742 s on 16 vCPUs (AMD EPYC).", "a search for a fragment's poses among spectators with the learned potential PET-MAD (191 atoms): 4,740 s on 16 vCPUs (AMD EPYC).", "r²SCAN+rVV10 single point on a slab in our DFT code, with a search for lower electronic states, 4 runs (176 to 191 atoms): 305 to 483 s each on 16 vCPUs (AMD EPYC, Intel Xeon).", "optB88-vdW single point on a slab in our DFT code, with a search for lower electronic states, 4 runs (176 to 191 atoms): 109 to 151 s each on 16 vCPUs (AMD EPYC, Intel Xeon).", "RPBE single point on a slab in our DFT code, with a search for lower electronic states, 4 runs (176 to 191 atoms): 76 to 109 s each on 16 vCPUs (AMD EPYC, Intel Xeon).", "a run of our DFT code that needed more memory, 2 runs (191 atoms): 626 to 2,298 s each on 16 vCPUs (AMD EPYC, Intel Xeon).", "rev-vdW-DF2 single point on a slab in our DFT code, with a search for lower electronic states, 2 runs (191 atoms): 362 to 383 s each on 32 vCPUs (AMD EPYC).", "rev-vdW-DF2 force constants of an adsorbate by finite differences in our DFT code, 3 runs (191 atoms): 1,167 to 4,748 s each on 16 vCPUs (AMD EPYC, Intel Xeon).", "rev-vdW-DF2 relaxation with a molecule's height held in our DFT code, with the learned potential PET-MAD choosing the steps, 2 runs (191 atoms): 555 to 683 s each on 16 vCPUs (AMD EPYC, Intel Xeon)."]}